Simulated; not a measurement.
{"formula": "ScTaPt4", "space_group": "C2/m", "property": "electric field gradients and quadrupole couplings", "method": {"name": "r²SCAN", "program": "dft", "known_error": "These runs use's own PAW data, which differ from the ground state's."}, "notes": ["The gradients are for atoms at rest. Vzz is the tensor's principal value of largest size. A coupling is the size of eQVzz/h, for the isotope's tabulated quadrupole moment Q (Stone, IAEA, INDC(NDS)-0833, 2021). A site's number counts its element's sites in the structure's order.", "Spin–orbit coupling is left out, which can move the gradients at and beside Ta and Pt. In our tests it moved some heavy elements' by next to nothing, and Bi's in Bi₂Se₃ by over half."], "caution": "Some of these results are doubtful; see the notes after them.", "structure": {"cell": {"a": 9.507, "b": 2.896, "c": 7.704, "beta": 113.88}, "sites": [["Sc", "2a", 0, 0, 0], ["Ta", "2c", 0, 0, 0.5], ["Pt", "4i", 0.3362, 0, 0.1734], ["Pt", "4i", 0.3378, 0, 0.6645]], "relaxed_in": "r²SCAN", "starting_structure": "a calculated one from the Alexandria database"}, "values": {"sites": {"Sc": {"Vzz_1e21_V_per_m2": 4.22, "asymmetry": 0.27, "isotope": "45Sc", "quadrupole_coupling_size_MHz": 22.5, "highest_NQR_line_MHz": 4.78}, "Ta": {"Vzz_1e21_V_per_m2": -6.66, "asymmetry": 0.15, "isotope": "181Ta", "quadrupole_coupling_size_MHz": 511, "highest_NQR_line_MHz": 109}, "Pt1": {"Vzz_1e21_V_per_m2": 11.8, "asymmetry": 0.93, "Vzz_axis": "along c"}, "Pt2": {"Vzz_1e21_V_per_m2": 10.9, "asymmetry": 0.94, "Vzz_axis": "along c"}}}, "ground_state": {"method": "r²SCAN", "program": "dft", "energy_above_hull_meV_per_atom": 104, "magnetic_order": "none"}, "notes_on_the_results": {"notes": ["By Löwdin's projections in the DFT code, Pt1's d orbitals hold 8.98 electrons, and dxy + dx²−y² − (dxz + dyz)/2 − dz² is +0.03, with z along the axis of Vzz; Pt2's d orbitals hold 8.97 electrons, and dxy + dx²−y² − (dxz + dyz)/2 − dz² is +0.03, with z along the axis of Vzz. These counts move charge from anions to cations, so they compare only between sites with like neighbours, and to about 0.03 electron. A positive imbalance makes Vzz more positive, but uneven p orbitals, which aren't counted, often outweigh it.", "The gradient at Pt1 and Pt2 is what is left of large parts that cancel.", "At Sc and Ta, a coarser mesh of k-points may change the gradient by up to a quarter, or by 0.04 × 10²¹ V/m² where it is small.", "We haven't compared a gradient at Pt1 and Pt2 with measurement, so the known error doesn't cover it.", "Where the asymmetry is near 1, Vzz's sign and axis say little."]}, "run_times": {"this_property": ["r²SCAN single point with electric field gradients (6 atoms, 4,500 k-points): 63 s on 16 vCPUs (Intel Xeon).", "r²SCAN single point with electric field gradients on a coarser k-mesh as a check (6 atoms, 2,100 k-points): 60 s on 4 vCPUs (Intel Xeon).", "r²SCAN single point (6 atoms, 972 k-points): 40 s on 4 vCPUs (Intel Xeon).", "Together these used 23 vCPU-minutes."]}}